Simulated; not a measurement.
{"formula": "Ca3NiCu", "space_group": "P2_1/m", "property": "orbital make-up of the electronic states", "method": {"name": "r²SCAN, with Löwdin's projections of the states", "program": "our DFT code", "known_error": "In our tests on 61 crystals, our DFT code and VASP agreed within 0.05 eV on a centre and 1 point on a share nine times in ten, but another choice of orbitals often changes a share by 10 to 60% of itself, and typically moves a centre by 0.1 eV, or by 0.3 for an early metal's d and 0.7 for a metal's p."}, "notes": ["Our DFT code projects the states on free atoms' orbitals, made orthogonal by Löwdin's method, and our own script averages over energy, so counts and shares are approximate.", "A shell's centre is the mean energy of the middle 80% of its filled states, over all its element's atoms, and its marks are the means around their 10% and 90% points. Its count includes its share of the bonds, so a formally empty shell has one too.", "Energies are from the Fermi level, and states are counted down to −12 eV. A shell may have gaps between its marks, so its centre is a mean and needn't be a level. Weight in a distant band can pull a mark far out, and the centre too.", "Densities of states are of both spins, and are converged to about 5%, except beside narrow peaks and in dips. Those at the Fermi level are averaged over about 0.1 eV, so beside a steep edge they take in its tail.", "The rest of the states lies in shells that aren't named, such as most elements' outer s, or in no orbital, as between the atoms. Most metals' empty p shells aren't projected on, so their neighbours' counts and shares take in part of that weight.", "The empty d shell of Ca is projected on for the shares, and not for the counts.", "The d shell of Ca is wide enough to take in part of the neighbours' states, so its weight at the Fermi level can be too high."], "caution": "The crystal's structure or ground state is in some doubt; see the notes after the results.", "values": {"filled_shells": {"Ni 3d": {"electrons_per_atom": 9.1, "centre_eV": -1.68, "lower_mark_eV": -2.6, "upper_mark_eV": -0.7}, "Cu 3d": {"electrons_per_atom": 9.9, "centre_eV": -2.88, "lower_mark_eV": -3.0, "upper_mark_eV": -2.8}}, "states_at_the_fermi_level_per_eV_per_atom": 0.59, "mean_states_per_eV_per_atom_in_ranges_from_the_fermi_level": {"−1.5 to 0 eV": 0.93, "−0.3 to 0 eV": 0.57, "0 to 0.3 eV": 0.7, "0 to 1.5 eV": 0.82}, "shares_at_the_fermi_level_percent": {"Ca 3d": 43, "Ni 3d": 18, "Cu 3d": 1, "the rest": 38}, "states_at_the_fermi_level_per_eV_per_atom_of_its_element": {"Ca 3d": 0.42, "Ni 3d": 0.54, "Cu 3d": 0.038}}, "structure": {"cell": {"a": 7.924, "b": 4.082, "c": 8.441, "beta": 109.45}, "sites": [["Ca", "2e", 0.092, 0.25, 0.2395], ["Ca", "2e", 0.303, 0.25, 0.923], ["Ca", "2e", 0.6521, 0.25, 0.4103], ["Ni", "2e", 0.0419, 0.25, 0.5601], ["Cu", "2e", 0.6335, 0.25, 0.8012]], "relaxed_in": "r²SCAN", "starting_structure": "a calculated one from the Alexandria database"}, "ground_state": {"method": "r²SCAN", "program": "our DFT code", "energy_above_hull_meV_per_atom": 57, "magnetic_order": "antiferromagnetic", "kind_of_order_is_decided_in_this_method": false}, "notes_on_the_results": {"notes": ["Within 1.5 eV of the Fermi level the density of states, per eV and atom and averaged over about 0.1 eV, is highest (1.39) at −1.25 eV. Within 1.5 eV of the Fermi level it is lowest (0.57) at −0.25 eV.", "The remaining notes are on the crystal's structure and ground state.", "The magnetic order is undecided, since the lowest states are too close to rank with confidence. DFT often gives a metal weak moments that the real one lacks, so this one's may not be real."]}, "run_times": {"this_property": ["Our DFT code, r²SCAN single point with density of states, 2 runs (20 atoms, 108 k-points, 560-point k-mesh for the density of states, spin-polarised): 3.4 min each on 16 vCPUs (AMD EPYC).", "Of these, the runs added for the analysis of the shells (methods run: r²SCAN) used 55 vCPU-minutes.", "Of these, the runs added for the analysis of the Fermi level (methods run: r²SCAN) used 54 vCPU-minutes.", "A calculation may also rest on runs that weren't added for it."]}}